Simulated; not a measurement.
{"formula": "Mn2Rh3Pt4", "space_group": "C2/m", "property": "Bader charges", "method": {"name": "r²SCAN, with Bader's analysis of the density", "program": "our DFT code", "known_error": "In our tests on over 100 crystals, our DFT code's and VASP's mean charges of an element differed by 0.01 e in the median, and by about 0.3 e at most, in perchlorates, where our DFT code's match a calculation with all the electrons."}, "notes": ["A Bader charge is not an oxidation state: in a salt it's usually smaller, and in an alloy it also counts how the atoms share the space.", "Our own script averages the atoms' charges, and gives any maximum of the density on a bond between two like atoms of a non-metal or metalloid to those atoms.", "Electrons between the atoms, as in an electride, count as an atom's unless the density has a maximum there.", "The values leave out spin–orbit coupling.", "The remaining notes are on the crystal's structure and ground state.", "r²SCAN can give a metal moments that are too large, or that the real one lacks, and can choose the wrong order."], "values": {"mean_charges_e": {"Mn": 1.03, "Rh": -0.05, "Pt": -0.48}, "mean_basin_volumes_Å3": {"Mn": 9.7, "Rh": 14.5, "Pt": 16.9}}, "structure": {"cell": {"a": 8.657, "b": 3.869, "c": 8.211, "beta": 108.43}, "sites": [["Mn", "4i", 0.3337, 0, 0.7771], ["Rh", "2a", 0, 0, 0], ["Rh", "4i", 0.3336, 0, 0.4495], ["Pt", "4i", 0.0003, 0, 0.6681], ["Pt", "4i", 0.3324, 0, 0.1107]], "relaxed_in": "r²SCAN", "starting_structure": "a calculated one from the Alexandria database"}, "ground_state": {"method": "r²SCAN", "program": "our DFT code", "energy_above_hull_meV_per_atom": 54, "magnetic_order": "antiferromagnetic"}, "run_times": {"this_property": ["Our DFT code, r²SCAN single point with Bader charges (18 atoms, 350 k-points, spin-polarised): 82 s on 16 vCPUs (AMD EPYC)."]}}